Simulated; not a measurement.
{"fragment": "OOH", "formula": "HO2", "covered_by": "CO*, 10 in the cell, or 9.9 a nm²", "face": "Rh(111)", "about": "Part of a network of reactions for the thermal atomic layer deposition of Rh on itself. The slab was cut from the crystal at rev-vdW-DF2's lattice (a = 3.811 Å), and is 6.6 Å thick, with its lowest 50% of atoms held. In rev-vdW-DF2's tests of this slab with Cl, CO and an adatom, a finer k-mesh than the energies' moved an energy of adsorption by up to 0.01 eV (0.6%), a wider cell (where the site was the same) by 0.04 eV (2.1%), and more held layers by 0.06 eV (3.0%), where the percentages are of those energies' mean size. The clean slab has no moment in rev-vdW-DF2, but r²SCAN+rVV10 has a magnetic state that is 3 meV an atom lower, which isn't used.", "method": "Plane-wave PAW DFT in our DFT code. rev-vdW-DF2 made the structures and vibrations, from starts that learned potentials proposed, and r²SCAN+rVV10, optB88-vdW and RPBE are single points on those structures. optB88-vdW is close kin to rev-vdW-DF2, so their agreement shows little. RPBE has no dispersion, so it binds large fragments too weakly, to the slab and to each other. A star marks what is adsorbed. Energies are electronic, with no zero-point energy unless they say so. PET-MAD ran with D3 dispersion. The slab is Rh64, with its lowest 32 atoms held, in a cell of 1.01 nm² by 22.5 Å, with a dipole correction. Its k-mesh is 2×2 shifted for structures and 3×3 shifted for energies, which are extrapolated from a Gaussian smearing of 0.2 eV. Each energy had a search for lower electronic states. rev-vdW-DF2's also tested for a magnet, and the other methods have spin only where it found one. In a bond or a structure the slab's atoms are marked (s) and the layer's (l), and z is from the slab's highest atom under the layer alone. Atoms count as bonded within 1.22 times the sum of their covalent radii plus 0.1 Å, and hollows of different stacking aren't told apart. Wavenumbers are with the slab held still, so by the reduced mass the stretch of a bond to one of its atoms is too low, by up to about half where that atom is much the lighter. The layer is held still too, so the stretch of a heavy atom's bond to one of its light atoms can be several times too low. The layer's copies are spectators, and whatever the equation names is added to them. Every structure has that same count, which stay whole on the slab but are arranged anew, and its energy is taken against the layer alone, as its own search arranged it, which needn't be the lowest way. What is added can squeeze the spectators into the rest of a small cell, which can cost more than on a wide face at this coverage. Only a metal atom that is added, bare or in a complex, may bond to spectators, and not if one of its ligands is their like. Any other bond to one counts as another species, and so as another step. Whether such a layer would form, or last at a process's temperature, isn't tested here.", "the_layer_alone_in_rev-vdW-DF2": {"copies_by_their_bonds": {"C to 3 Rh": 6, "C to 2 Rh": 2, "C to 1 Rh": 2}}, "known_errors": ["Against 9 binding energies of H, O and small molecules on Ru, Rh and Ir, derived from measurements, the mean absolute error was 0.33 eV (29% of the mean size) in rev-vdW-DF2, 0.49 (43%) in r²SCAN+rVV10, 0.33 (29%) in optB88-vdW and 0.29 (25%) in RPBE. In rev-vdW-DF2, all of them were too strong. RPBE's error is mostly that of NH₃ and two alkanes, which it binds too weakly or not at all. In rev-vdW-DF2, 7 differences between them of over 0.2 eV (0.61 on average) were 25% off, and 100% had the right sign. So rev-vdW-DF2 missed our pass mark (0.2 eV and 25%, with differences under 50% off and 85% right in sign). Trends between faces are barely tested. No measured case had a halogen, a precursor or a large ligand, or was on Mo or a compound.", "That check is of clean faces. Among spectators only two values were checked, water's binding among O on Ru and CO's barrier to burning among O on Rh (with 0.44 of a layer, against the measured 0.5), and the mean absolute error was 0.18 eV (20% of the mean size) in rev-vdW-DF2, 0.33 (37%) in r²SCAN+rVV10, 0.18 (21%) in optB88-vdW and 0.27 (30%) in RPBE. These are too few for a pass.", "A lower arrangement may exist. A fragment that is no step's reactant has seldom had such a start.", "Of 161 random states and tops on covered faces, a search twice as long from another seed found one lower by over 0.1 eV for 29 (18%), by 1.12 eV at most, and only a higher one for 25. It found one for 1 of the 2 that had none.", "In 14 random cases with no spin in the narrower cells, VASP's r²SCAN+rVV10 gave the saddles' heights over their two ends within 0.008 eV of this program's on average (1.0% of their mean size), and 0.04 eV at worst."], "search": "The learned potential PET-MAD relaxed 72 starts, and then 32 changes to the lowest. One more had DFT's state on the clean face, held while the spectators settled. Another learned potential relaxed the lowest again. DFT relaxed 6 of the proposed structures.", "reaction": "2 H2O(g) → OOH* + 1.5 H2(g)", "its_energy_eV": {"covered": {"rev-vdW-DF2": 3.48, "r²SCAN+rVV10": 3.43, "optB88-vdW": 3.32, "RPBE": 4.5, "range": "1.18 eV, 32% of their mean size (0.16 eV without RPBE)", "signs": "agree"}, "clean": {"rev-vdW-DF2": 3.07, "r²SCAN+rVV10": 3.22, "optB88-vdW": 2.96, "RPBE": 3.69}}, "rise_from_the_clean_face_eV": {"rev-vdW-DF2": 0.41, "r²SCAN+rVV10": 0.21, "optB88-vdW": 0.37, "RPBE": 0.81, "range": "0.60 eV, 133% of their mean size (0.20 eV without RPBE)", "signs": "agree"}, "in_rev-vdW-DF2": {"bonded": "O to 3 Rh", "bonded_on_the_clean_face": "O to 3 Rh", "bonds_to_the_slab_Å": {"O1–Rh(s)": [2.13, 2.14, 2.14]}, "own_bonds_Å": {"O1–O2": 1.47, "O2–H3": 0.99}, "bader_charge_e": -0.39, "bader_charges_e": {"O1": -0.5, "O2": -0.48, "H3": 0.59}, "work_function_eV": {"the_layer_alone": 7.07, "with_it": 6.71}, "wavenumbers_cm-1": "114 134 260 351 376 422 646 1334 3379", "to_the_nearest_spectators_Å": ["H3–O(l) 1.99", "O1–C(l) 3.13", "O1–C(l) 3.19"], "structure_Å": "O1 0.00 0.00 1.30; O2 -0.01 0.01 2.77; H3 -0.86 0.50 2.95; Rh(s) 0.02 -1.59 -0.13; Rh(s) -1.34 0.77 -0.16; Rh(s) 1.39 0.78 -0.12; O(l) -2.53 1.46 2.46; C(l) 2.68 -1.54 1.78; C(l) 0.01 -3.19 1.27"}, "doubts": ["Some of these results are doubtful; see the notes after them."], "notes_on_the_results": {"doubts": ["In rev-vdW-DF2 4 of 6 starts of OOH* didn't stay as they were. The lowest of those became OH* + O*, 2.08 eV below the given state, which may be short-lived.", "OOH* on the clean face has no bond to the surface, but a Bader charge of -0.66 e in rev-vdW-DF2. The energy of such a transfer of charge depends on the cell's area, and these functionals tend to overstate it.", "In rev-vdW-DF2 3 of 4 starts of OOH* on the clean face didn't stay as they were. The lowest of those became OH* + O*, 2.87 eV below the given state, which may be short-lived."]}, "run_times": ["a search for a fragment's layers with the learned potential PET-MAD (104 atoms): 1,546 s on 16 vCPUs (AMD EPYC).", "anneals by molecular dynamics, and relaxations with a learned potential, and not DFT (84 atoms): 80 s on one shared H100.", "relaxations with a learned potential, and not DFT, 2 runs (84 to 87 atoms): 2 s each on one shared H100.", "rev-vdW-DF2 relaxation of a slab in our DFT code, 10 runs (84 to 87 atoms): 51 to 635 s each on 16 vCPUs (AMD EPYC, Intel Xeon).", "rev-vdW-DF2 single point on a slab in our DFT code, with a search for lower electronic states, 4 runs (84 to 87 atoms): 41 to 381 s each on 16 vCPUs (AMD EPYC, Intel Xeon).", "a search for a fragment's poses with the learned potential PET-MAD (67 atoms): 248 s on 16 vCPUs (AMD EPYC).", "a search for a fragment's poses among spectators with the learned potential PET-MAD (87 atoms): 297 s on 16 vCPUs (AMD EPYC).", "a search for spectators' places around a held fragment with the learned potential PET-MAD (87 atoms): 103 s on 16 vCPUs (Intel Xeon).", "r²SCAN+rVV10 single point on a slab in our DFT code, with a search for lower electronic states, 2 runs (84 to 87 atoms): 127 to 433 s each on 16 vCPUs (AMD EPYC, Intel Xeon).", "optB88-vdW single point on a slab in our DFT code, with a search for lower electronic states, 2 runs (84 to 87 atoms): 64 to 135 s each on 16 vCPUs (AMD EPYC, Intel Xeon).", "RPBE single point on a slab in our DFT code, with a search for lower electronic states, 2 runs (84 to 87 atoms): 41 to 76 s each on 16 vCPUs (Intel Xeon).", "rev-vdW-DF2 force constants of an adsorbate by finite differences in our DFT code (87 atoms): 222 s on 16 vCPUs (AMD EPYC)."]}